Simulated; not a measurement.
{"material": "amorphous SiO₂/largely crystalline HfO₂ with an oxide layer of Ge, at 10.9×10¹⁴ cations/cm²", "family": "thinner and thicker dipole layers between amorphous silica and largely crystalline hafnia", "design": {"dopant": "Ge", "codopant": null, "share": 50, "cations": 12}, "added_cations_1e14_per_cm2": {"Ge": 10.88}, "method": "Learned potentials made this structure. NEP89 quenched the two films, and PET-MAD relaxed them, and then, with every mass set to 25 u, melted the middle of the stack at 5000 K, held it at 3200 K for 4.5 ps, cooled it to 1400 K in 9 ps and then to 100 K, and relaxed it. r²SCAN in our DFT code at 500 eV (PAW, Γ point, dipole correction) then relaxed it for up to 12 steps, towards 0.12 eV/Å. Atoms tagged 0 stayed where the potentials put them, and those tagged 2 moved as one body. The undoped stacks' and crystalline oxides' values were calculated beforehand in our DFT code, with the same PAW files. A threshold shift is the vacuum step of a blank, which is the same stack with a layer of HfO₂, less this stack's. The blank's layer has as many cations as this one. What HSE06 adds to the blank is taken from a blank with eight. No cell was tested for whether bonds still join the silica to the hafnia.", "check_against_measurements": {"summary": "At these doses this method failed its check, on La, Al and Y. With 4 cations their shifts from the blank were 0.165 V off (root mean square), where predicting no shift gives 0.166, and with 12 they were 0.37 V off, against 0.29. From the stack with no layer, which wasn't the check's zero, they were 0.05 and 0.20 V off. At both doses the three came out in the measured order, and differences between them were 0.04 and 0.31 V off, against 0.26 and 0.47 for predicting none. The measured values were interpolated or scaled from other doses. The other elements, and the gap, thickness and energy, are unchecked.", "properties": {}}, "limits": "There is no silicon channel, gate metal or fixed charge, and the layer was put at the interface by hand. The potentials have no explicit long-range electrostatics. PET-MAD's energies favour large dipoles more than r²SCAN's do, so it probably exaggerates differences between layers. The slab's free faces can set its gap. The melt's height is fixed by an assumed volume for each oxide, which the added thickness mostly repeats.", "zero_of_the_shifts": "The blank only adds HfO₂ to HfO₂, which should shift nothing, yet its vacuum step lies 0.41 ± 0.05 V from that of the stack with no layer, for an unknown cause. So the zero of these shifts is unsure by about that much, and those from the blank were mostly more negative than the measured ones. This layer's mean shift is negative from the blank and positive from the stack with no layer, so the calculation doesn't show which way it moves a threshold.", "cells": 127, "threshold_shift_V": {"mean": -0.323, "standard_error": 0.074}, "added_thickness_angstrom": {"mean": 4.02, "standard_error": 0.025}, "slab_gap_r2SCAN_plus_HSE06_opening_eV": {"mean": 4.519, "standard_error": 0.055}, "energy_per_cation_from_crystalline_oxide_eV": {"mean": 0.393, "standard_error": 0.021}, "single_cells_shifts_V": [-1.21, -0.5, 0.49, -0.57, -0.93, -0.18, -0.65, -1.02, -1.63, 0.46, 0.23, -0.59, 0.11, 0.11, -1.01, -0.52, -1.67, -1.34, 2.49, 0.07, -0.49, 1.14, 0.4, -1.0, 2.46, -0.26, 0.61, -0.49, 0.01, -0.89, 0.88, -0.85, -1.18, -0.04, -0.78, -0.65, -0.63, -0.55, -1.76, -0.57, -3.21, 1.05, 0.11, -1.28, -2.26, 0.05, -2.3, 0.11, 0.66, -0.25, -0.1, -0.04, 0.07, -0.27, -1.75, -0.53, -0.65, -0.4, 0.42, -0.45, -0.08, 0.13, -0.14, -0.7, -1.19, 0.26, 0.22, 0.74, 1.38, 0.57, -0.64, 0.29, 0.07, -0.54, -0.12, -0.3, 0.01, -0.3, 0.64, -0.21, -0.78, 0.43, -0.46, -0.27, -0.89, 0.06, -0.73, -0.44, 0.38, -2.18, 0.29, -0.32, -0.4, -1.26, -1.42, -0.87, -0.49, -0.65, -1.91, -0.54, 0.91, -0.32, -1.39, -0.27, -1.06, -0.2, -0.05, -0.64, -1.12, 0.83, -0.36, -0.18, -0.35, 0.66, 0.05, 1.35, -0.62, -0.21, -0.67, 0.77, -0.15, -0.26, -0.06, -0.01, -0.98, -0.03, -0.7], "report": "Means over 127 cells, each ± its standard error. Learned potentials melted, quenched and relaxed them, and r²SCAN relaxed their middles further.\nLeft out: 1 because the gap was under 0.2 eV.\nThreshold shift from the blank: −0.32 ± 0.07 V. Single cells scatter by 0.84 V, with quartiles of −0.70, −0.30 and +0.09 V.\nThat is a dipole of −0.08 ± 0.02 D for each added cation, counted positive where the hafnia's side is positive.\nFrom the stack with no layer, the shift would be +0.09 ± 0.08 V. At this dose that zero came nearer the measurements, on the three elements that were compared.\nFormal ionic charges on the same atoms, with no electronic screening, would give −0.50 ± 0.38 V from the blank.\nIn 4 of the cells, HSE06 at fixed atoms moves the shift by −0.06 ± 0.02 V. That isn't included.\nNo measured shift was compared for Ge.\nGe: effective coordination number 4.1, with Ge–O bonds of 1.77 Å. Of its oxygens, 26% also bind Si and 48% Hf. Its depths have a standard deviation of 2.2 Å.\nAgainst the stack with no layer, Si–O–Si bridges change by −1.4 ± 0.2 a cell, and oxygens on just one Si by +2.8 ± 0.4. Against the blank, whose HfO₂ itself opens about two bridges, they change by +1.0 ± 0.2 and −2.0 ± 0.4.\nCells with an O–O bond: 4.\nThickness added to the stack with no layer: +4.02 ± 0.02 Å. The melt was held 3.82 Å taller, by an assumed 35.1 Å³ for each added cation with its oxygen, so this thickness mostly repeats an input.\nGap of the whole slab: 4.52 ± 0.05 eV, against 5.10 in the blank. It is r²SCAN's mean of 3.41 eV, plus the 1.11 eV that HSE06 adds in 4 of the cells.\nIn r²SCAN the highest filled state lies 95% on O, with 37% in the two unmelted outer layers. In r²SCAN the lowest empty state lies 57% on O, 29% on Ge, 11% on Hf, with 9% in the two unmelted outer layers. A state's shares are as our DFT code divides it among the atoms, and another division would give other shares.\nEnergy to take in a cation from GeO₂ (space group 136, relaxed in r²SCAN in VASP): +0.39 ± 0.02 eV. It includes what the fast quench leaves in the glass.\nThe blank's layer has as many cations as this one. What HSE06 adds to the blank is taken from a blank with eight. No cell was tested for whether bonds still join the silica to the hafnia.\nr²SCAN's root mean square force on the melted atoms was 0.17 eV/Å before it relaxed them. The largest force left in a cell has a median of 0.10 eV/Å, and is at most 1.34.", "run_times": ["melt and quench of 2 cells with the learned potential PET-MAD, 64 runs (180 atoms): 3,212 to 9,440 s each on 4 vCPUs (AMD EPYC, Intel Xeon).", "r²SCAN relaxation in our DFT code, 128 runs (180 atoms): 86 to 940 s each on 16 vCPUs (AMD EPYC, Intel Xeon).", "HSE06 single point in our DFT code, 4 runs (180 atoms): 495 to 1,134 s each on 16 vCPUs (AMD EPYC)."]}